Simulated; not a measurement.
{"material": "amorphous Nb₅₀Ta₅₀ oxide", "nominal_atomic_percent": {"Nb": 14.29, "O": 71.43, "Ta": 14.29}, "how_its_cells_were_made": "The learned potential PET-MAD-S 1.6 cooled 6 melts of about 98 atoms (starting temperature 4000 to 4400 K) at 89 to 98 K/ps, with its pressure corrected to DFT's, to 45% of their starting temperature, and then to 300 K in a few ps. VASP, in r²SCAN+rVV10 without spin, then relaxed each glass's atoms and volume at 0 K. Springs kept the hot anions from pairing. So fast a quench leaves more disorder than a real glass has, and the composition may really crystallise or unmix.", "cell": "Number 3 of 6. One cell's values scatter about the glass's.", "atoms_in_the_cell": {"Nb": 14, "O": 70, "Ta": 14}, "structure": {"method": "A learned potential's quench, last relaxed in r²SCAN+rVV10 by our DFT code.", "cubic_cell_side_angstrom": 11.231, "positions_angstrom": {"Nb": [[6.51, 7.11, 4.44], [1.48, 6.05, 3.4], [9.52, 8.76, 6.46], [5.37, 10.66, 0.4], [7.05, 6.13, 7.32], [3.39, 3.45, 5.11], [1.41, 10.33, 7.21], [0.85, 8.04, 0.31], [2.97, 8.37, 9.26], [3.57, 9.25, 3.2], [0.47, 1.49, 9.21], [2.17, 4.84, 8.42], [4.02, 2.95, 1.42], [1.03, 0.9, 4.26]], "O": [[10.67, 3.69, 0.43], [1.48, 9.79, 0.96], [10.92, 7.05, 10.44], [9.25, 4.89, 9.9], [5.16, 4.05, 4.89], [9.95, 2.11, 9.58], [8.02, 7.12, 0.13], [4.54, 2.33, 8.66], [2.4, 6.81, 8.38], [2.39, 0.57, 8.54], [6.54, 5.59, 9.25], [6.17, 1.69, 4.34], [9.26, 5.96, 2.4], [1.57, 2.51, 4.88], [5.24, 11.15, 7.38], [9.84, 7.94, 8.13], [2.69, 7.41, 11.2], [5.66, 6.76, 6.17], [4.81, 3.89, 11.0], [6.4, 9.27, 10.9], [4.33, 10.44, 4.55], [2.69, 5.3, 4.54], [5.79, 2.56, 1.78], [3.7, 0.85, 1.0], [0.01, 0.27, 7.87], [0.54, 1.19, 2.42], [2.07, 2.65, 0.77], [3.04, 9.38, 7.64], [7.17, 7.79, 8.45], [9.87, 9.0, 4.55], [2.84, 4.18, 6.84], [1.95, 11.08, 5.65], [0.33, 5.37, 8.02], [3.32, 4.92, 1.45], [9.07, 10.48, 6.84], [7.54, 5.33, 5.3], [8.85, 5.69, 7.48], [4.05, 1.83, 5.85], [0.94, 4.31, 2.79], [1.27, 8.98, 9.76], [1.36, 3.07, 8.86], [8.54, 0.59, 3.5], [2.0, 5.01, 10.49], [7.83, 3.34, 3.45], [7.03, 10.73, 5.41], [7.26, 2.91, 9.74], [6.38, 4.09, 7.26], [0.32, 9.01, 6.58], [4.05, 5.0, 9.08], [2.31, 10.88, 3.12], [7.97, 7.73, 5.91], [3.5, 2.87, 3.18], [7.84, 7.89, 3.16], [8.54, 1.89, 0.94], [8.14, 2.18, 6.05], [0.83, 0.65, 10.82], [10.6, 8.44, 1.68], [3.94, 10.1, 10.05], [4.24, 9.44, 1.54], [4.63, 7.4, 9.76], [10.61, 0.66, 5.05], [2.35, 7.86, 3.21], [0.98, 6.33, 1.42], [6.44, 0.06, 1.78], [5.58, 0.72, 10.31], [7.74, 4.35, 0.76], [5.65, 6.35, 0.52], [6.3, 5.81, 3.08], [11.14, 6.69, 4.18], [5.06, 8.14, 3.88]], "Ta": [[1.8, 0.4, 1.23], [8.89, 3.23, 10.76], [1.08, 4.31, 0.9], [9.79, 7.7, 3.14], [6.99, 3.55, 5.12], [5.74, 3.74, 9.06], [5.33, 0.39, 5.48], [6.55, 7.5, 10.2], [3.96, 5.73, 10.98], [7.41, 1.7, 2.41], [7.55, 5.94, 1.59], [8.66, 0.52, 5.38], [4.25, 0.43, 8.85], [10.15, 6.19, 8.86]]}}, "density": {"method": "The volume that VASP's r²SCAN+rVV10 gave after the learned potential's quench.", "known_error": "It was 4% from the measured density (root mean square) in 45 oxide glasses and dense films.", "g_per_cm3": 5.81}, "thermal_conductivity": {"method": "Calculated by the harmonic theory of Allen and Feldman, in r²SCAN+rVV10 without spin, by our plane-wave PAW DFT code. That relaxed the cell's atoms again at its volume, to 0.003 eV/Å, and found its force constants by perturbation theory, at 500 eV and Γ. They were interpolated to 4×4×4 wavevectors, with the long-ranged forces of the Born charges. A mode's diffusivity sums its couplings to the others by the heat flux, and we gave that sum's delta function a Gaussian's standard deviation of 1.1 meV, which is four spacings of the lower half of the modes. The modes have Bose–Einstein statistics, and the structure is frozen at every temperature. Anharmonicity, the long free paths of sound waves, any electrons' heat and a film's interfaces are left out.", "known_error": "It usually reads low, and it failed its check on films. For about 55 bulk oxide glasses at room temperature, it gave a median 0.8 of the measured value, and 0.65 to 1.1 for eight in ten. About a quarter of those were measured as diffusivities, which we multiplied by our own heat capacities. For 19 oxide and nitride films the median was 0.8 too, but that range was 0.5 to 1.6, and it predicted the changes between one laboratory's films no better than assuming none. In–Zn and In–Ga–Zn oxides read 0.45 to 0.75, and no oxide of Hf or Zr could be checked. Other temperatures are nearly unchecked, and the cold values can be much lower still, as Si₃N₄'s was at 100 K.", "at_300_k_w_per_m_k": 0.684, "along_x_y_and_z_at_300_k_w_per_m_k": [0.657, 0.705, 0.691], "by_temperature_w_per_m_k": {"100 K": 0.364, "150 K": 0.491, "200 K": 0.578, "250 K": 0.64, "300 K": 0.684, "400 K": 0.742, "500 K": 0.776, "600 K": 0.797}}, "dielectric_response": {"method": "Perturbation theory in r²SCAN+rVV10 by our DFT code, on a shifted 2×2×2 mesh, with the ions' part from the harmonic modes at Γ. One soft mode can dominate that part in a cell.", "known_error": "These weren't themselves checked against measurements. In 356 oxide cells both constants were a median 2% above those of a method in VASP, whose static constant erred by about 25% against measured oxides. That one was 1.6 to 1.8 times too high for five of nine films with much La or Zr, and only 0.4 to 0.6 of the four highest measured constants, those of Nb₂O₅, SrTa₂O₆, LaLuO₃ and a bismuth borate.", "electronic_dielectric_constant": 4.44, "static_dielectric_constant": 25.7, "mean_born_charges_e": {"Nb": 6.47, "O": -2.57, "Ta": 6.36}}, "run_times": ["r²SCAN+rVV10 relaxation, perturbation theory with a field and Allen–Feldman sums in our DFT code (98 atoms): 538 s on 16 vCPUs (AMD EPYC)."]}